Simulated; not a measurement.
{"formula": "Ca2C2I", "space_group": "P-1", "property": "Bader charges", "method": {"name": "r²SCAN, with Bader's analysis of the density", "program": "our DFT code", "known_error": "In our tests on over 100 crystals, our DFT code's and VASP's mean charges of an element differed by 0.01 e in the median, and by about 0.3 e at most, in perchlorates, where our DFT code's match a calculation with all the electrons."}, "notes": ["Sites are numbered by element in the order of the structure's list, and are given only where an element's atoms differ by 0.05 e or more.", "A Bader charge is not an oxidation state: in a salt it's usually smaller, and in an alloy it also counts how the atoms share the space.", "Our own script averages the atoms' charges, and gives any maximum of the density on a bond between two like atoms of a non-metal or metalloid to those atoms.", "Electrons between the atoms, as in an electride, count as an atom's unless the density has a maximum there.", "The values leave out spin–orbit coupling."], "structure": {"cell": {"a": 4.227, "b": 7.338, "c": 7.648, "alpha": 78.25, "beta": 77.11, "gamma": 87.54}, "sites": [["Ca", "2i", 0.0073, 0.3452, 0.3361], ["Ca", "2i", 0.3361, 0.1163, 0.6988], ["C", "2i", 0.1322, 0.9791, 0.4465], ["C", "2i", 0.4069, 0.4343, 0.4978], ["I", "2i", 0.2634, 0.7385, 0.0109]], "relaxed_in": "r²SCAN", "starting_structure": "a calculated one from the Open Quantum Materials Database"}, "values": {"mean_charges_e": {"Ca": 1.46, "C": -1.03, "I": -0.85}, "charges_of_unlike_sites_e": {"C1": -1.06, "C2": -1.0}, "mean_basin_volumes_Å3": {"Ca": 14.2, "C": 18.6, "I": 47.5}}, "ground_state": {"method": "r²SCAN", "program": "our DFT code", "energy_above_hull_meV_per_atom": 37, "magnetic_order": "none"}, "run_times": {"this_property": ["Our DFT code, r²SCAN single point with Bader charges (10 atoms, 432 k-points): 15 s on 16 vCPUs (AMD EPYC)."]}}